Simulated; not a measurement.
{"formula": "Cu2Mg(PO4)2", "space_group": "P1", "property": "surface energy and band edges", "of": {"face": "(1 0 0)", "terminations": ["half a plane of Cu, with O at 0.69 Å, O at 1.06 Å and Mg at 1.28 Å beneath it as cut", "half a plane of Cu, with O at 0.67 Å, O at 1.04 Å and Cu at 1.24 Å beneath it as cut"]}, "method": {"name": "r²SCAN on a slab, with HSE06 for the band edges that are marked so", "program": "dft", "known_error": "Magnets with a gap are untested, and on ten faces of other crystals ionisation energies were on average 0.8 eV too low in r²SCAN and 0.4 eV off in HSE06, and up to 1.7 and 1.1 too low."}, "notes": ["The slab was started in the crystal's magnetic order, and no other was tried at the face.", "The band edges are the crystal's own, and leave out the face's states in the gap, which either side may hold.", "The moments are sizes, for each element's outermost atoms, however deep those lie. Each is within a sphere whose radius is about 0.4 of its atom's shortest bond, so a change in that bond at the face changes the value by that alone.", "The cut leaves half of one plane on each side, and a face that ends in a whole plane can have very different values.", "The cut breaks 9.5 Cu–O (1.91 to 2.02 Å) and 3.2 Mg–O (1.99 Å) bonds per nm², for the two new faces together.", "The slab's two sides differ, so its energy and stress are their means, and any pair of numbers is in the order of the terminations.", "The slab's atoms weren't shaken in DFT, so any distortion that orders the orbitals at the face may have been missed. In our tests with a U on six faces whose ions have a choice of orbitals, shaking lowered two surface energies, by 12 and 23%.", "The slab is bare and stoichiometric. A learned potential (PET-OMat) chose its cut and starting positions, from which r²SCAN relaxed it, with its middle held. A reconstruction may have been missed.", "The remaining notes are on the crystal's structure and ground state.", "r²SCAN can choose the wrong magnetic order, or give one to a crystal that really has none."], "caution": "Some of these results are doubtful; see the notes after them.", "structure": {"cell": {"a": 4.838, "b": 5.284, "c": 6.295, "alpha": 71.94, "beta": 87.13, "gamma": 68.82}, "sites": [["Cu", "1a", 0, 0, 0], ["Cu", "1a", 0.2766, 0.2213, 0.3136], ["Mg", "1a", 0.5619, 0.4709, 0.6246], ["P", "1a", 0.6386, 0.5678, 0.0946], ["P", "1a", 0.9191, 0.8675, 0.5409], ["O", "1a", 0.0443, -0.0048, 0.3145], ["O", "1a", 0.1273, 0.5664, 0.6561], ["O", "1a", 0.429, 0.8691, 0.9736], ["O", "1a", 0.5128, 0.4417, 0.3176], ["O", "1a", 0.6097, 0.8648, 0.4896], ["O", "1a", 0.6656, 0.3703, 0.9507], ["O", "1a", 0.8892, 0.0694, 0.6819], ["O", "1a", 0.9461, 0.5703, 0.1473]], "relaxed_in": "r²SCAN", "starting_structure": "a calculated one from the Materials Project", "slab": {"atoms": 130, "thickness_A": 22.5, "surface_cell": {"a": 6.85, "b": 9.39, "gamma": 100.5}}}, "values": {"mean_surface_energy_J_per_m2": 0.72, "ionisation_energy_eV": [6.81, 6.67], "electron_affinity_eV": [5.43, 5.29], "ionisation_energy_hse06_eV": [8.23, 7.89], "electron_affinity_hse06_eV": [4.28, 3.93], "empty_surface_states_below_conduction_bottom_eV": 0.67, "mean_tensile_surface_stress_averaged_over_directions_N_per_m": -0.3, "outer_atoms_move_out_from_slab_middle_A": [{"Cu": -0.98}, {"Cu": -0.86}], "moment_within_spheres_of_topmost_atoms_μB": [{"Cu": 0.66}, {"Cu": 0.63}], "their_moment_within_spheres_in_the_crystal_μB": [{"Cu": 0.68}, {"Cu": 0.68}]}, "ground_state": {"method": "r²SCAN", "program": "dft", "energy_above_hull_meV_per_atom": 4, "magnetic_order": "antiferromagnetic"}, "notes_on_the_results": {"notes": ["Relaxing moves Cu atoms by up to 1.3 Å, so the values are of a face that has rearranged, and may no longer end as it was cut.", "The remaining notes are on the crystal's structure and ground state.", "Learned potentials relaxed some other structures of this formula and put them higher, and DFT didn't calculate them, so one may still be lower.", "Without a U, the gap in r²SCAN of a compound with moments on an open d shell can be several times too narrow."]}, "run_times": {"this_property": ["The learned potential PET-OMat, first guess at the structure, which DFT may not use (26 atoms): 12 s on 4 vCPUs (AMD EPYC).", "The learned potential PET-OMat, screening and relaxations of candidate slabs, 5 runs: from 2.0 min (at most 96 atoms, 1 face) to 7.3 min (at most 96 atoms, 9 faces) on 16 vCPUs, summing to 21 min.", "r²SCAN single point, 27 runs (spin-polarised): from 19 s (26 atoms, 54 k-points) to 44 min (130 atoms, 49 k-points, cell with vacuum) on 16 vCPUs, summing to 3.8 h.", "r²SCAN relaxation in a fixed cell, 8 runs (spin-polarised, cell with vacuum): from 96 s (78 atoms, 6 k-points, 6 steps) to 16 min (130 atoms, 24 k-points, 4 steps) on 16 vCPUs, summing to 54 min.", "r²SCAN single point with band energies, 4 runs (spin-polarised): from 24 s (26 atoms, 30 k-points, bands at 1 k-point) to 35 min (130 atoms, 49 k-points, bands at 20 k-points, cell with vacuum) on 16 vCPUs (Intel Xeon), summing to 63 min.", "HSE06 single point with band energies (26 atoms, 30 k-points, bands at 7 k-points, spin-polarised): 1.8 min on 16 vCPUs (Intel Xeon).", "HSE06 single point, 3 runs (78 atoms, spin-polarised, cell with vacuum): from 5.5 min (6 k-points) to 23 min (9 k-points) on 16 vCPUs, summing to 37 min.", "Together these used 107 vCPU-hours.", "These runs were for 5 cuts of its faces together."]}}